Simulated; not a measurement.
{"formula": "ZnAu2F8", "space_group": "C2/m", "property": "band gap", "method": {"name": "HSE06, without phonons or spin–orbit coupling, but for the values that name the coupling", "program": "dft", "known_error": "In our one test on a compound with trivalent Cu, Ag or Au, the mixed-valent AgO, HSE06's gap was a few tenths of an eV narrower than the measured one, though it often overstates other metals' gaps between d levels."}, "notes": ["If this gap lies between the filled and the empty d levels of Au, excitations within that shell can absorb light far below it.", "HSE06's band edges were sought on its k-mesh, at points where the ground state's bands lie at or near their edges, and where its own levels pointed to a narrower gap. So a place that symmetry doesn't fix is usually taken from those bands, and is only rough.", "The change that spin–orbit coupling makes to the gap is from HSE06 made self-consistent with it.", "Coordinates of k are in the reciprocal axes of the conventional cell."], "values": {"band_gap_eV": 3.53, "gap_type": "indirect", "valence_top_at": "near k = (0, 0.5, 0.5)", "conduction_bottom_at": "zone-boundary point k = (1, 0, −0.5)", "least_direct_gap_eV": 3.58, "least_direct_gap_at": "zone-boundary point k = (1, 0, −0.5)", "band_gap_with_spin_orbit_eV": 3.52, "gap_type_with_spin_orbit": "indirect, but nearly direct", "least_direct_gap_with_spin_orbit_eV": 3.54}, "structure": {"cell": {"a": 8.926, "b": 6.418, "c": 5.261, "beta": 101.42}, "sites": [["Zn", "2a", 0, 0, 0], ["Au", "4i", 0.3456, 0, 0.7424], ["F", "4i", 0.1254, 0, 0.7337], ["F", "4i", 0.4394, 0, 0.2512], ["F", "8j", 0.1495, 0.1972, 0.2386]], "relaxed_in": "r²SCAN+rVV10", "starting_structure": "a calculated one from the Alexandria database"}, "ground_state": {"method": "r²SCAN+rVV10", "program": "dft", "energy_above_hull_meV_per_atom": 19, "band_gap_eV": 1.95, "band_gap_with_spin_orbit_eV": 1.91, "magnetic_order": "none"}, "notes_on_the_results": {"notes": ["In hindsight, the test on AgO probably shows no error of HSE06's.", "The remaining notes are on the crystal's structure and ground state.", "The crystal lies 19 meV per atom above another structure of this formula, a measured one (COD 1510406) in space group P2_1/c."]}, "run_times": {"this_property": ["HSE06 single point with band energies, 2 runs (11 atoms): 12 s (36 k-points, bands at 2 k-points) and 17 s (75 k-points, bands at 8 k-points) on 16 vCPUs (AMD EPYC).", "HSE06+SOC single point with band energies (11 atoms, 36 k-points, bands at 2 k-points): 67 s on 16 vCPUs (AMD EPYC).", "Together these used 26 vCPU-minutes."]}}